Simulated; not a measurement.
{"series": "CCHCHC(C)C*, on the clean faces of conductors", "what_changes": "the face", "about": "These values are gathered from the members' own records, and the series may have further members that aren't given here. A pair of members is compared in the methods that have both. The methods disagree on it if two put it in opposite orders, each by more than any stated margin, and it's otherwise too close to tell if one is within that margin. Signs are counted likewise. A percentage is null where the mean size is within the margin. Agreement between methods doesn't show that they're right.", "quantities": [{"quantity": "the energy of 6 CH4(g) → CCHCHC(C)C* + 11 H2(g), in eV", "methods_and_checks": ["Plane-wave PAW DFT. rev-vdW-DF2 made the structures and vibrations, from starts that learned potentials proposed, and r²SCAN+rVV10, optB88-vdW and RPBE are single points on those structures. optB88-vdW is close kin to rev-vdW-DF2, so their agreement shows little, and RPBE has no dispersion, so it binds large fragments too weakly. A star marks what is adsorbed. Each fragment is alone in its cell on a clean face, where a film that grows is crowded and rough. Energies are electronic, with no zero-point energy unless they say so. Against 9 binding energies of H, O and small molecules on Ru, Rh and Ir, derived from measurements, the mean absolute error was 0.33 eV (29% of the mean size) in rev-vdW-DF2, 0.49 (43%) in r²SCAN+rVV10, 0.33 (29%) in optB88-vdW and 0.29 (25%) in RPBE. In rev-vdW-DF2, all of them were too strong. RPBE's error is mostly that of NH₃ and two alkanes, which it binds too weakly or not at all. In rev-vdW-DF2, 7 differences between them of over 0.2 eV (0.61 on average) were 25% off, and 100% had the right sign. So rev-vdW-DF2 missed our pass mark (0.2 eV and 25%, with differences under 50% off and 85% right in sign). Trends between faces are barely tested. No measured case had a halogen, a precursor or a large ligand, or was on Mo or a compound."], "members": [{"member": "Ir(211)", "rev-vdW-DF2": 6.43, "r²SCAN+rVV10": 7.08, "optB88-vdW": 6.6, "RPBE": 8.31}, {"member": "Ru(0001)", "rev-vdW-DF2": 6.4, "r²SCAN+rVV10": 7.13, "optB88-vdW": 6.66, "RPBE": 8.52}, {"member": "Ru(10-15)", "rev-vdW-DF2": 6.21, "r²SCAN+rVV10": 6.96, "optB88-vdW": 6.5, "RPBE": 8.47}], "agreement": {"margin": 0.05, "all methods but RPBE": {"on_each_member's_sign": {"agree": 3, "disagree": 0}, "on_each_pair's_order": {"agree": 2, "disagree": 0, "too_close_to_tell": 1}}, "all methods": {"on_each_member's_sign": {"agree": 3, "disagree": 0}, "on_each_pair's_order": {"agree": 0, "disagree": 1, "too_close_to_tell": 2}}, "r²SCAN+rVV10 against rev-vdW-DF2": {"on_each_member's_sign": {"agree": 3, "disagree": 0}, "on_each_pair's_order": {"agree": 2, "disagree": 0, "too_close_to_tell": 1}, "mean_difference": 0.71, "mean_absolute_difference_as_percent_of_the_mean_size": 11.2, "mean_absolute_difference_in_changes_between_members_as_percent_of_their_mean_size": 45.5}, "optB88-vdW against rev-vdW-DF2": {"on_each_member's_sign": {"agree": 3, "disagree": 0}, "on_each_pair's_order": {"agree": 2, "disagree": 0, "too_close_to_tell": 1}, "mean_difference": 0.24, "mean_absolute_difference_as_percent_of_the_mean_size": 3.8, "mean_absolute_difference_in_changes_between_members_as_percent_of_their_mean_size": 54.5}, "RPBE against rev-vdW-DF2": {"on_each_member's_sign": {"agree": 3, "disagree": 0}, "on_each_pair's_order": {"agree": 0, "disagree": 1, "too_close_to_tell": 2}, "mean_difference": 2.09, "mean_absolute_difference_as_percent_of_the_mean_size": 32.9, "mean_absolute_difference_in_changes_between_members_as_percent_of_their_mean_size": 172.7}}}]}